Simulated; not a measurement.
{"formula": "Na3CeNp2Te6", "space_group": "C2/m", "property": "magnetic ordering temperature, exchange couplings and magnons", "method": {"name": "r²SCAN linear response, with a classical Monte Carlo", "program": "The DFT code and UppASD 6.0.2", "known_error": "Our tests had too few crystals with such spins to give its error."}, "notes": ["These values belong to the calculated collinear order, which may well not be the real one, and another order would have others.", "Because of the f moments of Ce and Np, none of the figures below is given as a value.", "The spins are turned slightly, with all the electrons free to relax, and the energy is mapped on E = −Σ J e·e over pairs of unit vectors, so a positive J favours parallel spins.", "The response is on a k-mesh of 80 points, with 132 empty bands and a smearing of 0.05 eV.", "The Curie–Weiss temperature is much rougher than an ordering temperature, and can have the wrong sign where couplings compete.", "The remaining notes are on the crystal's structure and ground state.", "r²SCAN leaves the 4f electron of trivalent Ce at the Fermi level, which can make an insulator a metal. A partly filled 4f shell has several states in r²SCAN, and a calculation can end in one that is up to 0.1 eV per atom above the lowest.", "A partly filled 5f shell has several states in r²SCAN, and a calculation can end in one that is up to 0.1 eV per atom above the lowest, with another gap and another ranking of the magnetic orders.", "The ground state's moments on neptunium are the spins alone, without the orbital moments that spin–orbit coupling brings. The real moments on neptunium, and their order, may be quite different, or they may vanish.", "Spin–orbit coupling, which is left out, splits the 5f bands of neptunium, and may change the band gap markedly.", "Beside the open 4f shell of trivalent Ce, Eu or Yb, the gap in r²SCAN+rVV10 usually opens at the 4f levels, and was 4 to 8 times too narrow in our tests on five oxides.", "r²SCAN+rVV10 can choose the wrong magnetic order, or give one to a crystal that really has none."], "caution": "Some of these results are doubtful; see the notes after them.", "structure": {"cell": {"a": 7.863, "b": 13.593, "c": 7.848, "beta": 109.35}, "sites": [["Na", "2a", 0, 0, 0], ["Na", "4g", 0, 0.3342, 0], ["Ce", "2d", 0, 0.5, 0.5], ["Np", "4h", 0, 0.167, 0.5], ["Te", "4i", 0.2454, 0, 0.7421], ["Te", "8j", 0.2491, 0.3317, 0.7424]], "relaxed_in": "r²SCAN+rVV10", "starting_structure": "a calculated one from the Alexandria database"}, "values": {"curie_temperature_K": null}, "ground_state": {"method": "r²SCAN+rVV10", "program": "dft", "energy_above_hull_meV_per_atom": 2, "magnetic_order": "ferromagnetic", "kind_of_order_is_decided_in_this_method": false}, "notes_on_the_results": {"notes": ["In this calculation it is an insulator. Its spins are Ce 1.03 and Np 3.98 μB, with what they induce around them. Spin–orbit coupling is left out, and the functional describes the f moments of Ce and Np badly, so what follows may be far from the truth.", "The chief couplings in meV, each with the first atom's number of such neighbours: Ce–Np +0.97 (6 at 4.54 Å), +0.09 (4 at 9.07 Å), −0.01 (6 at 9.07 Å); Np–Np +2.34 (3 at 4.54 Å), −0.14 (2 at 7.85 Å), 0.00 (8 at 7.85 Å). They are chosen by strength, number and nearness, and the strongest left out is Np–Np −0.14 (1 at 9.05 Å).", "All of one atom's couplings add up to: Ce +6.06, Np +9.86 meV. The model fades them out between 7 and 14 Å, and each sum is of the faded ones, though the chief couplings are given whole.", "In the model this order is stable against every small turn, so no spiral, canting or other order lies lower.", "In a classical Monte Carlo (UppASD) it orders at 16 K, against 34 K in mean field. In one direction its order has next to no stiffness, since its layers or chains are hardly coupled or since couplings cancel, and a lone layer or chain of such spins never quite orders. So the Monte Carlo's figure is only an estimate: the temperature at which the order spreads across the finite sample that was simulated, or across one of its layers. Whether and where the real crystal orders would depend on its anisotropy and on quantum fluctuations, which are left out. The Curie–Weiss temperature is +31 K for these classical spins.", "Magnons, by UppASD's linear spin-wave theory without anisotropy: their band is 13 meV wide, and the stiffness D of ħω = Dq² is 4.3 meV Å², the geometric mean of three principal values that run from 0.08 to 33. That is an exchange stiffness A of 0.04 pJ/m.", "In our tests this response put near neighbours' couplings up to about 4 meV too far in favour of the order that it started from. With couplings as weak as these, that can decide whether the order is stable, and raise its temperature and its magnons' energies and speeds.", "With the same couplings, quantum spins that all had one S would have mean-field and Curie–Weiss temperatures (S + 1)/S times as large as these classical ones. But the model's moments differ in size, and if the real spins do too, no such factor holds.", "The remaining notes are on the crystal's structure and ground state.", "The magnetic order is undecided, since the runs disagree on how the lowest states rank.", "The magnetic order is in doubt, since the runs that ranked the orders may have filled the orbitals differently."]}, "run_times": {"this_property": ["r²SCAN single point (12 atoms, 36 k-points, spin-polarised, light settings): 2.5 min on 4 vCPUs (Intel Xeon).", "r²SCAN single point with exchange couplings (12 atoms, 80 k-points, spin-polarised): 6.7 min on 32 vCPUs (Intel Xeon).", "UppASD, classical Heisenberg Monte Carlo temperature scan with the model's ground state and spin waves (3 spins and 135 couplings per cell, supercells of some thousands of spins): 57 s on 16 vCPUs (Intel Xeon).", "Together these used 4.0 vCPU-hours."]}}